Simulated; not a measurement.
{"formula": "RbPb2BiCl8", "space_group": "P2/m", "property": "orbital make-up of the electronic states", "method": {"name": "r²SCAN+rVV10, with Löwdin's projections of the states", "program": "our DFT code", "known_error": "In our tests on 61 crystals, our DFT code and VASP agreed within 0.05 eV on a centre and 1 point on a share nine times in ten, but another choice of orbitals often changes a share by 10 to 60% of itself, and typically moves a centre by 0.1 eV, or by 0.3 for an early metal's d and 0.7 for a metal's p."}, "notes": ["Our DFT code projects the states on free atoms' orbitals, made orthogonal by Löwdin's method, and our own script averages over energy, so counts and shares are approximate.", "A shell's centre is the mean energy of the middle 80% of its filled states, over all its element's atoms, and its marks are the means around their 10% and 90% points. Its count includes its share of the bonds, so a formally empty shell has one too.", "Energies are from the valence-band top, and states are counted down to −17 eV. A shell may have gaps between its marks, so its centre is a mean and needn't be a level. Weight in a distant band can pull a mark far out, and the centre too.", "The shares of the highest filled and the lowest empty state are means over any states that are degenerate with them. Those within 0.3 eV can differ, since a flatter band nearby can outweigh that state.", "The rest of the states lies in shells that aren't named, such as most elements' outer s, or in no orbital, as between the atoms. Most metals' empty p shells aren't projected on, so their neighbours' counts and shares take in part of that weight.", "These states are calculated without spin–orbit coupling, which would split Bi 6p, Pb 6p and Rb 4p.", "The remaining notes are on the crystal's structure and ground state.", "Without spin–orbit coupling, the gap in r²SCAN+rVV10 of a compound of Pb, Bi or Po can be far wider than the real one, as it is in PbTe and Bi₂Te₃.", "With spin–orbit coupling a gap in r²SCAN+rVV10 is usually too narrow, so it needn't be nearer the real one than the gap without."], "values": {"filled_shells": {"Rb 4p": {"electrons_per_atom": 6.0, "centre_eV": -8.9, "lower_mark_eV": -8.9, "upper_mark_eV": -8.9}, "Pb 6s": {"electrons_per_atom": 2.0, "centre_eV": -6.15, "lower_mark_eV": -7.8, "upper_mark_eV": -0.7}, "Pb 6p": {"electrons_per_atom": 1.2, "centre_eV": null, "lower_mark_eV": null, "upper_mark_eV": -2.0}, "Bi 6s": {"electrons_per_atom": 2.0, "centre_eV": -9.27, "lower_mark_eV": -13.2, "upper_mark_eV": -2.0}, "Bi 6p": {"electrons_per_atom": 1.8, "centre_eV": null, "lower_mark_eV": null, "upper_mark_eV": -2.9}, "Cl 3p": {"electrons_per_atom": 5.5, "centre_eV": -1.9, "lower_mark_eV": -3.5, "upper_mark_eV": -0.9}}, "shares_within_0.3_eV_of_the_valence_band_top_percent": {"Cl 3p": 76, "Pb 6s": 14, "Bi 6s": 7, "Pb 6p": 1, "the rest": 1}, "shares_within_0.3_eV_of_the_conduction_band_bottom_percent": {"Bi 6p": 39, "Pb 6p": 38, "Cl 3p": 11, "the rest": 12}, "shares_of_the_highest_filled_state_percent": {"Cl 3p": 76, "Pb 6s": 15, "Bi 6s": 9, "the rest": 1}, "shares_of_the_lowest_empty_state_percent": {"Bi 6p": 40, "Pb 6p": 39, "Cl 3p": 7, "the rest": 13}}, "structure": {"cell": {"a": 6.619, "b": 8.913, "c": 6.577, "beta": 90.41}, "sites": [["Rb", "1a", 0, 0, 0], ["Pb", "2l", 0.5, 0.2485, 0.5], ["Bi", "1b", 0, 0.5, 0], ["Cl", "2m", 0.2596, 0, 0.6021], ["Cl", "2n", 0.231, 0.5, 0.6549], ["Cl", "4o", 0.2548, 0.2844, 0.1387]], "relaxed_in": "r²SCAN+rVV10", "starting_structure": "a calculated one from the Alexandria database"}, "ground_state": {"method": "r²SCAN+rVV10", "program": "our DFT code", "energy_above_hull_meV_per_atom": 77, "magnetic_order": "none"}, "notes_on_the_results": {"notes": ["Part of Pb 6p lies far down, among the s bands, which pull its lower mark down to −14.3 eV, and can pull its centre too, which comes out at −4.50 eV, so neither is given as a value.", "Part of Bi 6p lies far down, among the s bands, which pull its lower mark down to −14.4 eV, and can pull its centre too, which comes out at −4.96 eV, so neither is given as a value.", "The highest energy at which Rb 4p holds most of the states is −8.83 eV, and the next band begins 1.55 eV above that."]}, "run_times": {"this_property": ["Our DFT code, r²SCAN+rVV10 single point with density of states (12 atoms, 48 k-points, 567-point k-mesh for the density of states): 47 s on 16 vCPUs (Intel Xeon)."]}}